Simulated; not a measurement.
{"formula": "Ca3Pt2Ga3", "space_group": "Cmcm", "property": "optical response and colour of a metal", "method": {"name": "r²SCAN", "program": "dft", "known_error": "In our tests on 21 metals, its reflectance near 633 nm missed the measured one by 4 percentage points in the median, but by 19 to 28 in copper, TiN and AuAl₂, and in an earlier test by 38 in VN."}, "notes": ["The spectrum is that of independent particles, without local fields or spin–orbit coupling. The free electrons' damping isn't calculated, but taken as 0.1 eV. The transitions between bands are smeared by 0.1 eV, and their lifetimes, which would smooth peaks and dips, are left out.", "A reflectance is a flat surface's at normal incidence, and the colour is that of its mirror reflection in daylight. They and ε are means over polarisations. The film is free-standing and has that mean ε, and the sunlight is AM1.5G. The sphere is far smaller than the wavelength, and a value for a range is a mean over photon energy.", "The lowest plasmon is taken as the first energy at which ε₁ rises through zero with an ε₂ under 2, or under 5 if that zero is sharp. The strongest peak of energy loss can lie far higher. Over 8 eV ε₁ often grazes zero, so the plasmon can be many eV wide, and another zero could have counted. Its energy hasn't been tested against measurement."], "structure": {"cell": {"a": 4.414, "b": 10.515, "c": 14.952}, "sites": [["Ca", "4c", 0, 0.1319, 0.25], ["Ca", "8f", 0, 0.4227, 0.1075], ["Pt", "8f", 0, 0.2885, 0.603], ["Ga", "4c", 0, 0.8299, 0.25], ["Ga", "8f", 0, 0.1361, 0.0376]], "relaxed_in": "r²SCAN", "starting_structure": "a guess, made by putting other elements into a known structure and scaling its cell"}, "values": {"unscreened_plasma_energy_of_free_electrons_eV": 3.21, "least_unscreened_plasma_energy_over_polarisations_eV": 1.57, "polarisation_of_plasmon_and_onset": "along a", "lowest_plasmon_eV": 12.6, "interband_onset_eV": null, "reflectance_percent": {"450 nm": 47, "550 nm": 49, "633 nm": 52, "650 nm": 53}, "permittivity_at_633_nm": {"ε1": -3.3, "ε2": 11}, "interband_ε2": {"0.5 eV": 88, "0.75 eV": 46, "1 eV": 35, "1.25 eV": 25, "1.5 eV": 16, "2 eV": 11, "3 eV": 8.6, "5 eV": 6.2}, "plasmonic_quality_−ε1/ε2_at_633_nm": 0.3, "colour_CIELAB": {"L*": 76, "a*": 0, "b*": 2, "C*": 2}, "sunlight_absorbed_by_an_opaque_piece_percent": 39, "daylight_through_a_10_nm_film_percent": 37, "width_of_hyperbolic_range_eV": 0.0, "absorption_of_a_small_sphere_in_water_um2_per_um3": {"400 to 700 nm": 26, "700 to 1350 nm": 6.1}, "mean_interband_ε2_from_800_to_2500_nm": 38}, "ground_state": {"method": "r²SCAN", "program": "dft", "energy_above_hull_meV_per_atom": 25, "magnetic_order": "none"}, "notes_on_the_results": {"notes": ["The free electrons' plasma energy is 3.21 eV (4.0 along a, 1.6 along b and 3.6 along c). The plasmon is given for light polarised along a, where the crystal conducts best. That polarisation's ε₁ first rises through zero at 4.66 eV, but with an ε₂ of 4.9 that is too damped to count as a plasmon. With such a loss a zero counts only if its width is under a fifth of its energy, and this one's width is 3.90 eV. The lowest zero that is sharp, or has little loss, is the plasmon at 12.60 eV.", "For light polarised along a, the ε₂ of the transitions between bands is already over 1 at 0.3 eV, the lowest energy that is looked at, so no onset is given. A clear window, in which it stays under 1 just above the plasmon, is looked for only where the plasmon lies under 5 eV.", "At 633 nm, by axis, ε is −6.4 + 11i along a, −0.99 + 13i along b and −2.5 + 10i along c. Depending on the polarisation, it reflects 59% along a, 48% along b and 48% along c, a contrast of 11 points.", "The absorption of a small sphere of it in water has no strong, clear peak between 0.5 and 5 eV, but rises to 67 μm² per μm³ by 5 eV. The sphere's plasmon needs ε₁ near −3.5 and a small ε₂.", "From 3.97 eV to 4.65 eV, ε₁ is negative for one polarisation and positive for another, and that is the widest of several such stretches. But to count as hyperbolic it has to be larger in size than ε₂ in both, and no such range is 0.05 eV wide. Within that stretch it comes nearest at 4.32 eV, where ε is −0.47 + 5.6i along a, 0.85 + 5.2i along b and −0.82 + 4.9i along c."]}, "run_times": {"this_property": ["r²SCAN single point with independent-particle optics (16 atoms, 160 k-points, 40-point k-mesh for the optics, 256 bands, k·p interpolation between the k-points): 4.2 min on 4 vCPUs (Intel Xeon)."]}}